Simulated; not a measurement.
{"formula": "AgInGa6", "space_group": "Pmm2", "property": "electric field gradients and quadrupole couplings", "method": {"name": "r²SCAN", "program": "dft", "known_error": "In our tests on 74 crystals, 83 quadrupole couplings of various elements lay typically 10% from the measured ones, and within 25% four times in five, though small ones can be far off."}, "notes": ["The gradients are for atoms at rest. Vzz is the tensor's principal value of largest size. A coupling is the size of eQVzz/h, for the isotope's tabulated quadrupole moment Q (Stone, IAEA, INDC(NDS)-0833, 2021). A site's number counts its element's sites in the structure's order.", "Spin–orbit coupling is left out, which can move the gradients at and beside In. In our tests it moved some heavy elements' by next to nothing, and Bi's in Bi₂Se₃ by over half."], "caution": "Some of these results are doubtful; see the notes after them.", "values": {"sites": {"Ag": {"Vzz_1e21_V_per_m2": -1.63, "asymmetry": 0.37}, "In": {"Vzz_1e21_V_per_m2": 3.62, "asymmetry": 0.55, "isotope": "115In", "quadrupole_coupling_size_MHz": 67.6, "highest_NQR_line_MHz": 11.0}, "Ga1": {"Vzz_1e21_V_per_m2": 3.09, "asymmetry": 0.23, "Vzz_axis": "along a", "isotope": "69Ga", "quadrupole_coupling_size_MHz": 12.8, "highest_NQR_line_MHz": 6.45}, "Ga2": {"Vzz_1e21_V_per_m2": 3.17, "asymmetry": 0.6, "Vzz_axis": "along a", "isotope": "69Ga", "quadrupole_coupling_size_MHz": 13.1, "highest_NQR_line_MHz": 6.93}, "Ga3": {"Vzz_1e21_V_per_m2": -3.11, "asymmetry": 0.57, "Vzz_axis": "at 39° to its shortest bond (to Ga)", "isotope": "69Ga", "quadrupole_coupling_size_MHz": 12.9, "highest_NQR_line_MHz": 6.77}, "Ga4": {"Vzz_1e21_V_per_m2": -2.81, "asymmetry": 0.71, "Vzz_axis": "at 38° to its shortest bond (to Ga)", "isotope": "69Ga", "quadrupole_coupling_size_MHz": 11.6, "highest_NQR_line_MHz": 6.27}}}, "structure": {"cell": {"a": 3.207, "b": 5.769, "c": 8.245}, "sites": [["Ag", "1a", 0, 0, 0], ["In", "1d", 0.5, 0.5, 0.253], ["Ga", "1b", 0, 0.5, 0.9628], ["Ga", "1c", 0.5, 0, 0.2719], ["Ga", "2g", 0, 0.2427, 0.5063], ["Ga", "2h", 0.5, 0.238, 0.7688]], "relaxed_in": "r²SCAN", "starting_structure": "a calculated one from the Alexandria database"}, "ground_state": {"method": "r²SCAN", "program": "dft", "energy_above_hull_meV_per_atom": 106, "magnetic_order": "none"}, "notes_on_the_results": {"notes": ["By Löwdin's projections, Ga1's p orbital along the axis of Vzz holds 0.60 electrons, and the two across it 0.72 each on average; Ga2's p orbital along the axis of Vzz holds 0.61 electrons, and the two across it 0.70 each on average; Ga3's p orbital along the axis of Vzz holds 0.64 electrons, and the two across it 0.59 each on average. These counts move charge from anions to cations, so they compare only between sites with like neighbours, and to about 0.03 electron. In our tests an imbalance of under 0.2 electron followed the gradient poorly.", "At Ag and In, a coarser mesh of k-points may change the gradient by up to a quarter, or by 0.04 × 10²¹ V/m² where it is small."]}, "run_times": {"this_property": ["r²SCAN single point with electric field gradients, 2 runs (8 atoms): 20 s (1,248 k-points) and 32 s (2,520 k-points) on 16 vCPUs (AMD EPYC).", "r²SCAN single point (8 atoms, 616 k-points): 43 s on 4 vCPUs (AMD EPYC).", "Together these used 17 vCPU-minutes."]}}